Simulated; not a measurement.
{"material": "Al0.67Sc0.33N with Y on 8.33% of the cation sites, as a (0001) film at 0% biaxial strain", "series": ["Wurtzites with 4 Y on cation sites, in a cell of 48 formula units, as a film at 0% strain: the host changes", "Al0.67Sc0.33N with 4 X on cation sites, in a cell of 48 formula units, as a film at 0% strain: the element X changes", "Al0.67Sc0.33N with n Y on cation sites, in a cell of 48 formula units, as a film at 0% strain: the number n changes", "Al0.67Sc0.33N with 4 Y on cation sites, in a cell of 48 formula units, as a film: the strain changes"], "method": "Plane-wave PAW DFT in our DFT code, with static nuclei, in a neutral periodic cell of 48 formula units, Al28Sc16Y4N48. Structures were searched with the learned potential PET-MAD, which also proposed the steps, and relaxed on r²SCAN+rVV10's forces at the k-point (¼, ¼, ¼). Values in r²SCAN, PBEsol and LDA are each relaxed again in that functional, on its own lattice, and HSE06's are single points on the r²SCAN+rVV10 structures. Energies, gaps and charges are taken on four k-points that include Γ, after a search for lower electronic states, which also tries spin in the main method, and in the others if the gap is narrow. A gap is between the last filled and the first empty level there, a defect's included. The smooth cutoff is centred at 570 eV, or 510 eV in HSE06. The film is a bulk cell with no surfaces, whose plane is held at this strain from the same composition's stress-free wurtzite phase (positive is tensile). Its height is free. The cations are in one fixed quasi-random arrangement. Coordinations are Hoppe's effective ones, with their weighted bond lengths. The layered structure is the wurtzite's own cell, relaxed with each column's mean buckling held at zero, so it needn't be a minimum. Two cells' levels are lined up by the mean electrostatic potential at their N atoms. There is no vibrational, surface or interface energy.", "known_errors": ["The checks against measurements give mean differences, for r²SCAN+rVV10 unless another method is named. Our marks were set beforehand. A value's is in brackets, and changes between compositions or stresses have to be within 50% of their size, with 80% going the right way.", "The lattice constant a, against AlScN and GaScN films: 0.8% off on 13 values (mark 1%); the changes are 31% off; 9 of 9 go the right way. This met our marks.", "The ratio c/a, against AlScN, AlBN, GaScN and ZnMgO films: 0.9% off on 20 values (mark 1.5%); the changes are 33% off; 12 of 12 go the right way. This met our marks.", "The HSE06 gap, against AlScN, AlBN, AlYN and ZnMgO films: 12% off on 13 values (mark 10%); the changes are 39% off; 7 of 8 go the right way. This missed our marks.", "The dopant's share past which rock salt is lower than wurtzite, against where it first appears in films: 33% off on 4 values (mark 25%). This missed our marks. It's 49% against 35 to 40% in AlScN, 37% against 58% in ZnMgO, and 19% against 30% in AlCrN.", "Other dopants weren't checked, nor the effects of vacancies or strain.", "VASP's r²SCAN+rVV10 differs by 1% on 7 energies (of 339 meV per formula unit on average).", "In undoped crystals, on 33 energies (of 350 meV per formula unit on average), the differences from the RPA are 3% for r²SCAN+rVV10, 5% for r²SCAN, 9% for PBEsol, 6% for LDA and 4% for HSE06.", "A doped cell's stress-free phases are searched twice, the second time harder. So a lower form may remain.", "Another quasi-random arrangement of the dopants changed 36 energies between phases by 5% on average, and 27 meV per formula unit at most."], "energy_over_the_wurtzite_phase_meV_per_formula_unit": {"layered hexagonal (held flat)": {"r²SCAN+rVV10": 223.0, "r²SCAN": 234.0, "PBEsol": 179.2, "LDA": 173.4, "HSE06": 220.0, "methods_agree_on_the_sign": "yes"}}, "lowest_of_these": {"r²SCAN+rVV10": "wurtzite", "r²SCAN": "wurtzite", "PBEsol": "wurtzite", "LDA": "wurtzite", "HSE06": "wurtzite"}, "changes": {"from": "Al0.67Sc0.33N with Y on 8.33% of the cation sites, stress-free", "the layered hexagonal (held flat) phase's energy over the wurtzite phase's, in meV per formula unit": {"r²SCAN+rVV10": 133.7, "r²SCAN": 135.2, "PBEsol": 123.2, "LDA": 123.7, "HSE06": 133.6, "methods_agree_on_the_sign": "yes"}, "the wurtzite phase's gap, in eV": {"r²SCAN+rVV10": 0.0, "r²SCAN": 0.01, "PBEsol": 0.0, "LDA": 0.0, "HSE06": 0.0, "methods_agree_on_the_sign": "too close to tell"}, "the wurtzite phase's last filled and first empty levels, in eV": {"HSE06": [0.0, 0.0]}}, "phases": {"wurtzite": {"search": "PET-MAD relaxed 17 starts, of which 17 kept this phase, and r²SCAN+rVV10 refined 1.", "r²SCAN+rVV10": {"a_A": 3.327, "c_A": 5.022, "c_over_a": 1.51, "mean_u": 0.3999, "least_and_most_buckling_of_a_column_A": [0.25, 0.64], "volume_per_cation_site_A3": 24.07, "by_element": {"Al": {"coordination": 4.0, "bond_A": 1.915, "bader_charge_e": 2.49}, "Sc": {"coordination": 4.0, "bond_A": 2.087, "bader_charge_e": 1.88}, "Y": {"coordination": 4.1, "bond_A": 2.215, "bader_charge_e": 1.96}, "N": {"coordination": 3.7, "bond_A": 1.97, "bader_charge_e": -2.24}}, "mean_stress_in_the_plane_GPa": 0.0}, "r²SCAN": {"a_A": 3.329, "c_A": 5.042}, "PBEsol": {"a_A": 3.333, "c_A": 4.99}, "LDA": {"a_A": 3.31, "c_A": 4.931}, "gap_eV": {"r²SCAN+rVV10": 3.49, "r²SCAN": 3.52, "PBEsol": 3.06, "LDA": 3.04, "HSE06": 4.33}}, "layered hexagonal (held flat)": {"r²SCAN+rVV10": {"a_A": 3.327, "c_A": 4.57, "c_over_a": 1.374, "mean_u": 0.5, "least_and_most_buckling_of_a_column_A": [0.0, 0.0], "volume_per_cation_site_A3": 21.9, "by_element": {"Al": {"coordination": 3.5, "bond_A": 1.874, "bader_charge_e": 2.51}, "Sc": {"coordination": 4.3, "bond_A": 2.055, "bader_charge_e": 1.85}, "Y": {"coordination": 4.5, "bond_A": 2.176, "bader_charge_e": 1.92}, "N": {"coordination": 3.6, "bond_A": 1.939, "bader_charge_e": -2.24}}, "mean_stress_in_the_plane_GPa": -22.3}, "r²SCAN": {"a_A": 3.329, "c_A": 4.591}, "PBEsol": {"a_A": 3.333, "c_A": 4.538}, "LDA": {"a_A": 3.31, "c_A": 4.485}, "gap_eV": {"r²SCAN+rVV10": 1.46, "r²SCAN": 1.51, "PBEsol": 1.04, "LDA": 0.96, "HSE06": 2.18}, "last_filled_and_first_empty_levels'_shifts_from_the_wurtzite_phase_eV": {"HSE06": [1.3, -0.85]}}}, "r²SCAN+rVV10_structure_of_the_wurtzite_phase": {"cell_A": [[9.98, 0.0, 0.0], [0.0, 11.524, 0.0], [0.0, 0.0, 10.044]], "fractional_positions": {"Al": "0.9985 0.0083 0.0030; 0.1644 0.2386 0.0100; 0.9969 0.1556 0.2525; 0.9939 0.0020 0.5022; 0.1543 0.2450 0.4994; 0.9966 0.1515 0.7526; 0.1598 0.9272 0.2543; 0.9965 0.5015 0.5104; 0.9949 0.6741 0.7551; 0.1608 0.9224 0.7527; 0.3356 0.1685 0.2641; 0.5082 0.4078 0.2670; 0.5113 0.2453 0.5010; 0.3371 0.4940 0.0214; 0.4991 0.7592 0.0010; 0.5090 0.9239 0.2579; 0.5110 0.7570 0.5046; 0.5001 0.9156 0.7463; 0.8368 0.2378 0.0051; 0.6665 0.1611 0.2565; 0.6715 0.9978 0.5051; 0.8337 0.2334 0.5024; 0.6726 0.1548 0.7481; 0.8290 0.9271 0.2569; 0.6712 0.5073 0.5078; 0.8318 0.7548 0.5141; 0.6677 0.6831 0.7475; 0.8370 0.9241 0.7467", "Sc": "0.1646 0.4015 0.2417; 0.9991 0.4921 0.9992; 0.1675 0.7581 0.9817; 0.1634 0.7563 0.5113; 0.3271 0.0012 0.0093; 0.4963 0.2495 0.9965; 0.3347 0.9969 0.4798; 0.3318 0.1561 0.7326; 0.5009 0.4158 0.7275; 0.3401 0.6793 0.2355; 0.3355 0.5024 0.4751; 0.3463 0.6709 0.7514; 0.6654 0.0008 0.9928; 0.8271 0.4029 0.2590; 0.8299 0.7676 0.9857; 0.6629 0.6758 0.2541", "Y": "0.1747 0.4100 0.7529; 0.9957 0.6765 0.2464; 0.8322 0.4022 0.7325; 0.6591 0.5054 0.9895", "N": "0.9953 0.9993 0.1945; 0.1655 0.2231 0.1995; 0.9954 0.1615 0.4404; 0.1486 0.4090 0.4580; 0.0004 0.9953 0.6904; 0.1475 0.2290 0.6850; 0.0016 0.1670 0.9457; 0.1799 0.4046 0.9869; 0.9927 0.4905 0.2023; 0.1747 0.7757 0.1901; 0.9869 0.6641 0.4685; 0.1468 0.9242 0.4406; 0.0031 0.5189 0.7023; 0.1588 0.7580 0.7244; 0.9945 0.6660 0.9489; 0.1524 0.9337 0.9398; 0.3374 0.0047 0.2285; 0.5018 0.2470 0.2118; 0.3338 0.1825 0.4556; 0.5207 0.4091 0.4597; 0.3311 0.9804 0.6909; 0.5182 0.2364 0.6899; 0.3208 0.1682 0.9419; 0.4746 0.4160 0.9347; 0.3490 0.4909 0.2186; 0.5042 0.7739 0.1873; 0.3468 0.6852 0.4491; 0.5211 0.9131 0.4447; 0.3396 0.5095 0.6766; 0.5146 0.7618 0.6900; 0.3467 0.6562 0.9704; 0.4894 0.9112 0.9347; 0.6656 0.0049 0.2031; 0.8323 0.2279 0.1961; 0.6691 0.1600 0.4459; 0.8321 0.4102 0.4776; 0.6656 0.9948 0.6982; 0.8357 0.2127 0.6863; 0.6758 0.1712 0.9369; 0.8364 0.3940 0.9567; 0.6565 0.4962 0.2129; 0.8190 0.7757 0.1918; 0.6725 0.6706 0.4617; 0.8335 0.9182 0.4507; 0.6629 0.5237 0.7017; 0.8348 0.7601 0.7064; 0.6536 0.6905 0.9360; 0.8462 0.9378 0.9327"}}, "run_times": ["one phase's search with PET-MAD, and its r²SCAN+rVV10 relaxations in our DFT code, 2 runs (96 atoms): 153 to 218 s each on 8 vCPUs (AMD EPYC).", "one phase's r²SCAN+rVV10 relaxations in our DFT code as a clamped film, with starts and steps from PET-MAD (96 atoms): 211 s on 8 vCPUs (Intel Xeon).", "one route's r²SCAN+rVV10 relaxations and elastic bands in our DFT code, with starts and steps from PET-MAD (96 atoms): 1,061 s on 8 vCPUs (Intel Xeon).", "r²SCAN+rVV10 single points in our DFT code, with a search for lower electronic states and Bader charges (96 atoms): 675 s on 8 vCPUs (AMD EPYC).", "the phases, bands and saddle relaxed again in r²SCAN, in our DFT code, with steps from PET-MAD (96 atoms): 1,251 s on 8 vCPUs (Intel Xeon).", "r²SCAN single points in our DFT code, with a search for lower electronic states (96 atoms): 164 s on 8 vCPUs (AMD EPYC).", "the phases, bands and saddle relaxed again in PBEsol, in our DFT code, with steps from PET-MAD (96 atoms): 444 s on 8 vCPUs (Intel Xeon).", "PBEsol single points in our DFT code, with a search for lower electronic states (96 atoms): 84 s on 8 vCPUs (AMD EPYC).", "the phases, bands and saddle relaxed again in LDA, in our DFT code, with steps from PET-MAD (96 atoms): 569 s on 8 vCPUs (Intel Xeon).", "LDA single points in our DFT code, with a search for lower electronic states (96 atoms): 81 s on 8 vCPUs (Intel Xeon).", "HSE06 single points in our DFT code, with a search for lower electronic states (96 atoms): 57 s on one H100."]}